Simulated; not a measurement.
{"formula": "Ho2Au", "space_group": "Pnma", "property": "electric field gradients and quadrupole couplings", "method": {"name": "r²SCAN", "program": "our DFT code", "known_error": "These runs use's own PAW data, which differ from the ground state's."}, "notes": ["The gradients are for atoms at rest. Vzz is the tensor's principal value of largest size. A coupling is the size of eQVzz/h, for the isotope's tabulated quadrupole moment Q (Stone, IAEA, INDC(NDS)-0833, 2021). A site's number counts its element's sites in the structure's order.", "Spin–orbit coupling is left out, which can move the gradients at and beside Au. In our tests it moved some heavy elements' by next to nothing, and Bi's in Bi₂Se₃ by over half.", "In our tests on five metals of lanthanides with 4f in the core, each relaxed in both codes, our DFT code's and VASP's gradients at atoms other than the lanthanide and Pt differed by up to a quarter, and small ones and their asymmetries by more.", "Any hyperfine field from the 4f moments of Ho is left out.", "The remaining notes are on the crystal's structure and ground state.", "Ho is calculated as trivalent, with its 4f electrons held in the core, so their moment and levels are left out. Its PAW file is pslibrary's, regenerated with an added f projector that was set by agreement with VASP.", "The ground state's values with spin–orbit coupling are our DFT code's without it, plus the changes that VASP finds in r²SCAN, since our DFT code can't add it with our PAW files that hold 4f electrons in the core."], "caution": "Some of these results are doubtful; see the notes after them.", "structure": {"cell": {"a": 7.036, "b": 4.922, "c": 8.818}, "sites": [["Ho", "4c", 0.0114, 0.25, 0.175], ["Ho", "4c", 0.1482, 0.25, 0.583], ["Au", "4c", 0.2428, 0.25, 0.9037]], "relaxed_in": "r²SCAN", "starting_structure": "a measured one from the Crystallography Open Database"}, "values": {"sites": {"Ho1": {"Vzz_1e21_V_per_m2": null}, "Ho2": {"Vzz_1e21_V_per_m2": null}, "Au": {"Vzz_1e21_V_per_m2": -17.3, "asymmetry": 0.82, "Vzz_axis": "along b", "isotope": "197Au", "quadrupole_coupling_size_MHz": 229, "highest_NQR_line_MHz": 127}}}, "ground_state": {"method": "r²SCAN", "program": "our DFT code", "energy_above_hull_meV_per_atom": null, "magnetic_order_without_4f_moments": "none"}, "notes_on_the_results": {"notes": ["In 10²¹ V/m², Vzz comes out as −5.38 (asymmetry 0.36) at Ho1 and +7.98 (asymmetry 0.94) at Ho2. That isn't given as a value, since the 4f electrons are frozen as a round shell, which leaves out their own gradient.", "By Löwdin's projections in our DFT code, Au's d orbitals hold 9.48 electrons, and dxy + dx²−y² − (dxz + dyz)/2 − dz² is +0.01, with z along the axis of Vzz. These counts move charge from anions to cations, so they compare only between sites with like neighbours, and to about 0.03 electron. A positive imbalance makes Vzz more positive, but uneven p orbitals, which aren't counted, often outweigh it.", "The gradient at Au is less sure than the known error says. Those of linear gold(I) were 11 to 38% too small, and those of square-planar gold(III) up to 1.9 mm/s off, most of all where the measured one is near zero.", "Where the asymmetry is near 1, Vzz's sign and axis say little.", "The remaining notes are on the crystal's structure and ground state.", "We don't give the energy above the hull, which is in doubt."]}, "run_times": {"this_property": ["Our DFT code, r²SCAN single point with electric field gradients (12 atoms, 630 k-points): 1.7 min on 4 vCPUs (Intel Xeon).", "Our DFT code, r²SCAN single point with electric field gradients on a coarser k-mesh as a check (12 atoms, 280 k-points): 49 s on 4 vCPUs (Intel Xeon).", "Our DFT code, r²SCAN single point (12 atoms, 280 k-points): 59 s on 4 vCPUs (AMD EPYC).", "Together these used 14 vCPU-minutes."]}}